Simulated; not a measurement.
{"material": "amorphous SiO₂/largely crystalline HfO₂ with an oxide layer of 75% Pm and 25% Ce", "family": "dipole layers between amorphous silica and largely crystalline hafnia", "design": {"dopant": "Ce", "codopant": "Pm", "share": 75}, "added_cations_1e14_per_cm2": {"Ce": 1.81, "Pm": 5.44}, "method": "Learned potentials made this structure. NEP89 quenched the two films, and PET-MAD relaxed them, and then, with every mass set to 25 u, melted the middle of the stack at 5000 K, held it at 3200 K for 4.5 ps, cooled it to 1400 K in 9 ps and then to 100 K, and relaxed it. r²SCAN in our DFT code at 500 eV (PAW, Γ point, dipole correction) then relaxed it for up to 12 steps, towards 0.12 eV/Å. Atoms tagged 0 stayed where the potentials put them, and those tagged 2 moved as one body. The undoped stacks' and crystalline oxides' values were calculated beforehand in our DFT code, with the same PAW files. A threshold shift is the vacuum step of a blank, which is the same stack with a layer of HfO₂, less this stack's. The learned potential is poor for open 4f shells, so it melted La in place of Pm, and only the DFT relaxation tells the two apart. There Pm is trivalent, with its 4f electrons held in the core, so their levels are left out of the gap.", "check_against_measurements": "This method missed its check: for six elements, differences between mean shifts were 0.32 V off, where 0.25 was allowed and predicting no change gives 0.44. That supports a large change's direction, and not its size. The other quantities are unchecked. No measured shift was compared for Ce. No measured shift was compared for Pm.", "limits": "There is no silicon channel, gate metal or fixed charge, and the layer was put at the interface by hand. The potentials have no explicit long-range electrostatics. PET-MAD's energies favour large dipoles more than r²SCAN's do, so it probably exaggerates differences between layers. The slab's free faces can set its gap. The melt's height is fixed by an assumed volume for each oxide, which the added thickness mostly repeats.", "note": "This is one small glass. Its step scatters from glass to glass by 0.6 to 1.2 V, depending on the layer, so only the mean of many is a prediction. A state's shares are as our DFT code divides it among the atoms, and another division would give other shares.", "caution": "Some of these results are doubtful; see the notes after them.", "zero_of_the_shifts": "The blank only adds HfO₂ to HfO₂, which should shift nothing, yet its vacuum step lies 0.26 ± 0.05 V from that of the stack with no layer, for an unknown cause. So the zero of these shifts is unsure by about that much, and those from the blank were mostly more negative than the measured ones.", "threshold_shift_of_all_cells_V": {"mean": -0.546, "standard_error": 0.064, "cells": 127, "mean_from_the_stack_with_no_layer": -0.279}, "r2SCAN": {"vacuum_step_hafnia_less_silica_eV": -2.091, "slab_gap_eV": 1.04, "highest_filled_state_shares": {"O": 0.94, "Si": 0.02, "Hf": 0.0, "Pm": 0.03, "Ce": 0.01}, "lowest_empty_state_shares": {"O": 0.03, "Si": 0.0, "Hf": 0.0, "Pm": 0.0, "Ce": 0.97}, "threshold_shift_V": 0.498, "largest_force_left_eV_per_angstrom": 0.086, "dopants": {"Ce": {"effective_coordination_number": 5.24, "oxygen_bond_angstrom": 2.297, "share_of_its_oxygens_on_Si": 0.75, "share_of_its_oxygens_on_Hf": 0.25}, "Pm": {"effective_coordination_number": 5.62, "oxygen_bond_angstrom": 2.367, "share_of_its_oxygens_on_Si": 0.76, "share_of_its_oxygens_on_Hf": 0.45}}, "Si_O_Si_bridges": 35, "oxygens_on_one_Si": 26, "O_O_bonds": 0}, "structure_from_the_learned_potentials": {"cell_angstrom": [10.5, 10.5, 29.0], "elements": "O O O Si O Si O Si O O O Si Si O Si O Si O O Si O O O Si Si O O O Si Si O Si O Si O Si O Si O Si O O Si O Si O O O O Si O O O O O O O O O O Si O Si O Si O O O O O Si O O O O O Hf O Hf Hf Hf Hf O O O O Hf O O Hf O O Hf O O Hf O O Hf O O O Hf O O O O Hf O Hf Hf O O O Hf O Hf O Hf O Hf O O Hf O O O O O O O O O O Hf Hf O Hf O Hf O O Hf O Pm O O Pm Ce Pm O O O Pm O O Pm Ce O O O O O Pm O", "tags": "000101100101110000010110110111000110101010011011010010101100001101010001111121112211212122222212221121112121221222111212111222212112112122122112111111111111111111111", "positions_angstrom": [[5.747, 2.725, 7.584], [1.735, 3.892, 5.616], [0.318, 4.396, 7.762], [6.244, 3.079, 9.097], [6.294, 5.914, 7.445], [3.669, 4.21, 10.607], [2.333, 4.006, 9.683], [0.259, 4.372, 6.135], [9.318, 0.576, 5.354], [0.562, 6.722, 12.584], [5.131, 6.697, 5.349], [10.274, 7.898, 11.72], [0.954, 4.729, 9.221], [6.949, 2.872, 14.022], [8.843, 1.992, 6.014], [10.344, 5.91, 5.732], [7.461, 5.685, 8.547], [9.013, 8.357, 5.994], [1.593, 8.544, 7.718], [7.175, 6.944, 11.557], [6.5, 4.325, 5.394], [5.68, 9.069, 9.616], [0.126, 1.459, 12.696], [5.953, 2.95, 5.996], [1.598, 7.893, 9.234], [6.312, 8.198, 12.101], [3.918, 0.04, 8.581], [10.321, 4.205, 10.278], [7.774, 8.051, 16.646], [4.278, 8.946, 8.92], [9.634, 3.344, 5.524], [9.035, 6.769, 6.196], [1.346, 0.962, 8.387], [2.686, 6.537, 16.804], [3.628, 3.253, 11.938], [6.416, 5.857, 5.815], [0.457, 8.348, 10.323], [2.049, 9.017, 6.236], [6.886, 2.0, 10.114], [10.226, 0.905, 8.417], [7.12, 6.396, 9.984], [4.352, 7.884, 7.688], [3.193, 3.701, 6.344], [1.338, 6.308, 9.15], [0.29, 5.277, 13.402], [0.735, 9.336, 5.378], [3.022, 8.394, 9.838], [0.073, 5.767, 14.964], [9.304, 1.963, 7.583], [5.577, 1.992, 14.207], [8.743, 6.346, 7.769], [9.842, 10.011, 7.691], [2.704, 7.467, 15.478], [4.4, 3.028, 5.431], [8.757, 7.447, 11.613], [3.531, 5.275, 6.825], [4.974, 3.819, 9.734], [6.67, 3.946, 17.214], [7.236, 1.981, 5.679], [2.794, 10.474, 6.343], [9.833, 9.723, 6.09], [7.792, 6.409, 5.241], [9.671, 0.188, 13.096], [3.869, 6.94, 17.903], [3.943, 6.858, 6.451], [9.789, 1.153, 9.946], [7.516, 4.09, 8.864], [10.387, 9.211, 12.722], [2.828, 7.73, 5.638], [3.059, 2.506, 7.466], [2.815, 0.906, 7.696], [4.349, 2.989, 14.706], [2.331, 5.675, 20.018], [0.466, 3.583, 18.206], [7.775, 1.882, 18.199], [5.585, 5.266, 15.207], [0.56, 5.601, 23.329], [9.486, 10.49, 14.694], [7.566, 3.966, 19.043], [0.116, 9.454, 18.652], [2.311, 8.265, 22.224], [7.558, 5.602, 23.329], [9.594, 0.416, 19.606], [2.356, 2.716, 20.161], [7.56, 6.854, 21.745], [9.463, 7.999, 20.058], [9.309, 8.265, 22.227], [1.445, 8.246, 19.515], [7.557, 4.13, 21.941], [5.806, 3.014, 22.231], [0.558, 9.38, 21.941], [9.307, 4.454, 23.756], [7.56, 0.349, 23.335], [7.557, 1.603, 21.753], [1.153, 6.376, 17.47], [0.559, 0.348, 23.335], [5.813, 9.702, 23.756], [2.309, 4.452, 23.759], [0.672, 4.099, 16.336], [5.938, 1.025, 15.466], [7.562, 9.383, 21.938], [9.22, 8.585, 17.242], [7.636, 7.13, 19.596], [9.122, 2.959, 20.161], [5.804, 1.646, 23.707], [6.609, 9.208, 16.498], [2.307, 6.894, 23.697], [0.462, 2.136, 19.586], [5.809, 6.897, 23.699], [4.058, 5.601, 23.327], [4.739, 3.916, 16.647], [4.055, 4.128, 21.939], [9.307, 9.7, 23.759], [9.31, 1.644, 23.707], [4.281, 6.005, 19.674], [8.972, 5.578, 19.193], [5.467, 9.153, 18.342], [2.306, 1.642, 23.71], [0.598, 6.419, 19.553], [5.806, 4.456, 23.753], [2.414, 0.645, 16.731], [7.369, 9.385, 19.115], [3.998, 9.807, 17.085], [2.307, 3.011, 22.234], [0.558, 6.853, 21.744], [4.059, 6.854, 21.744], [2.311, 9.699, 23.754], [1.459, 2.33, 15.819], [9.311, 6.895, 23.701], [5.506, 7.869, 19.98], [2.829, 0.157, 14.804], [0.558, 1.601, 21.752], [2.915, 4.957, 16.308], [6.078, 2.771, 20.106], [9.307, 3.014, 22.233], [4.194, 2.235, 19.418], [4.056, 1.602, 21.752], [5.812, 8.265, 22.225], [6.352, 5.441, 19.764], [4.061, 0.349, 23.334], [4.063, 9.381, 21.94], [1.462, 0.667, 18.638], [7.512, 0.785, 19.76], [0.559, 4.128, 21.942], [6.302, 10.422, 11.233], [3.858, 2.077, 17.435], [8.165, 7.29, 15.275], [0.201, 8.218, 15.225], [7.68, 5.058, 14.596], [2.308, 2.027, 13.425], [5.044, 0.919, 13.098], [9.46, 4.464, 12.946], [5.335, 0.412, 19.311], [8.188, 1.594, 15.947], [3.821, 5.683, 11.245], [8.312, 0.555, 12.298], [3.969, 5.305, 13.406], [9.112, 2.702, 11.186], [4.315, 4.203, 18.685], [6.98, 7.109, 17.704], [1.009, 9.631, 16.798], [6.89, 5.72, 12.63], [9.27, 3.644, 15.839], [4.769, 9.491, 14.911], [1.646, 4.399, 13.511]]}, "structure_after_r2SCAN": {"cell_angstrom": [10.5, 10.5, 29.0], "elements": "O O O Si O Si O Si O O O Si Si O Si O Si O O Si O O O Si Si O O O Si Si O Si O Si O Si O Si O Si O O Si O Si O O O O Si O O O O O O O O O O Si O Si O Si O O O O O Si O O O O O Hf O Hf Hf Hf Hf O O O O Hf O O Hf O O Hf O O Hf O O Hf O O O Hf O O O O Hf O Hf Hf O O O Hf O Hf O Hf O Hf O O Hf O O O O O O O O O O Hf Hf O Hf O Hf O O Hf O Pm O O Pm Ce Pm O O O Pm O O Pm Ce O O O O O Pm O", "tags": "000101100101110000010110110111000110101010011011010010101100001101010001111121112211212122222212221121112121221222111212111222212112112122122112111111111111111111111", "positions_angstrom": [[5.747, 2.725, 7.584], [1.735, 3.892, 5.616], [0.318, 4.396, 7.762], [6.23, 3.117, 9.073], [6.294, 5.914, 7.445], [3.698, 4.309, 10.476], [2.389, 4.028, 9.545], [0.259, 4.372, 6.135], [9.318, 0.576, 5.354], [0.471, 6.618, 12.289], [5.131, 6.697, 5.349], [10.266, 7.912, 11.532], [0.986, 4.732, 9.185], [7.135, 2.869, 13.374], [8.843, 1.992, 6.014], [10.344, 5.91, 5.732], [7.461, 5.685, 8.547], [9.013, 8.357, 5.994], [1.593, 8.544, 7.718], [7.175, 7.054, 11.488], [6.5, 4.325, 5.394], [5.73, 9.038, 9.543], [0.311, 1.402, 12.43], [5.953, 2.95, 5.996], [1.635, 7.89, 9.2], [6.28, 8.278, 12.131], [3.918, 0.04, 8.581], [10.4, 4.14, 10.256], [8.179, 8.017, 15.98], [4.293, 8.95, 8.915], [9.634, 3.344, 5.524], [9.035, 6.769, 6.196], [1.346, 0.962, 8.387], [2.965, 6.315, 16.209], [3.714, 3.267, 11.716], [6.416, 5.857, 5.815], [0.429, 8.407, 10.163], [2.049, 9.017, 6.236], [6.855, 2.016, 10.074], [10.226, 0.905, 8.417], [7.105, 6.454, 9.945], [4.352, 7.884, 7.688], [3.193, 3.701, 6.344], [1.339, 6.311, 9.16], [0.325, 5.16, 13.099], [0.735, 9.336, 5.378], [3.041, 8.394, 9.838], [0.21, 5.599, 14.671], [9.304, 1.963, 7.583], [5.792, 1.95, 13.549], [8.743, 6.346, 7.769], [9.842, 10.011, 7.691], [2.965, 7.039, 14.75], [4.4, 3.028, 5.431], [8.686, 7.756, 11.412], [3.531, 5.275, 6.825], [5.031, 4.005, 9.625], [6.98, 3.728, 16.48], [7.236, 1.981, 5.679], [2.794, 10.474, 6.343], [9.833, 9.723, 6.09], [7.792, 6.409, 5.241], [9.951, 0.129, 12.983], [4.2, 6.694, 17.238], [3.943, 6.858, 6.451], [9.672, 1.066, 9.924], [7.516, 4.09, 8.864], [10.592, 9.133, 12.588], [2.828, 7.73, 5.638], [3.059, 2.506, 7.466], [2.815, 0.906, 7.696], [4.531, 2.848, 14.14], [2.686, 5.403, 19.336], [0.829, 3.392, 17.588], [8.09, 1.655, 17.526], [5.65, 5.164, 14.813], [0.901, 5.379, 22.628], [9.919, 10.455, 14.583], [7.922, 3.721, 18.349], [0.592, 9.198, 18.066], [2.652, 8.043, 21.524], [7.899, 5.38, 22.628], [9.961, 0.171, 18.917], [2.694, 2.468, 19.486], [7.901, 6.632, 21.045], [9.836, 7.759, 19.372], [9.65, 8.043, 21.526], [1.904, 8.038, 19.075], [7.898, 3.908, 21.24], [6.147, 2.792, 21.53], [0.899, 9.158, 21.241], [9.648, 4.232, 23.056], [7.901, 0.127, 22.634], [7.898, 1.381, 21.053], [1.475, 6.416, 16.915], [0.9, 0.126, 22.635], [6.154, 9.48, 23.056], [2.65, 4.23, 23.058], [0.92, 3.752, 15.685], [6.145, 0.958, 14.794], [7.902, 9.161, 21.237], [9.63, 8.392, 16.655], [7.993, 6.912, 18.866], [9.45, 2.718, 19.465], [6.145, 1.424, 23.007], [7.062, 9.208, 15.812], [2.648, 6.672, 22.996], [0.819, 1.891, 18.898], [6.15, 6.675, 22.998], [4.398, 5.379, 22.626], [4.955, 3.66, 16.111], [4.396, 3.906, 21.238], [9.648, 9.478, 23.059], [9.651, 1.422, 23.007], [4.633, 5.79, 19.013], [9.294, 5.35, 18.46], [5.843, 8.94, 17.629], [2.647, 1.42, 23.009], [0.974, 6.18, 18.923], [6.147, 4.234, 23.052], [2.823, 0.312, 16.051], [7.741, 9.145, 18.438], [4.413, 9.529, 16.341], [2.648, 2.789, 21.533], [0.899, 6.631, 21.043], [4.4, 6.632, 21.043], [2.652, 9.477, 23.054], [1.822, 2.037, 15.206], [9.652, 6.673, 23.0], [5.866, 7.64, 19.282], [3.193, -0.065, 14.1], [0.9, 1.379, 21.051], [3.087, 4.689, 15.813], [6.428, 2.554, 19.419], [9.648, 2.791, 21.532], [4.541, 1.955, 18.794], [4.397, 1.38, 21.051], [6.152, 8.043, 21.524], [6.71, 5.227, 19.017], [4.402, 0.127, 22.634], [4.404, 9.159, 21.24], [1.836, 0.428, 17.976], [7.903, 0.535, 19.082], [0.9, 3.906, 21.241], [6.786, 10.354, 10.888], [4.197, 1.792, 16.826], [8.556, 7.259, 14.608], [0.532, 7.96, 14.772], [7.766, 4.995, 14.386], [2.513, 1.835, 12.968], [5.352, 0.841, 12.426], [9.454, 4.393, 12.698], [5.696, 0.161, 18.649], [8.31, 1.416, 15.325], [3.754, 5.758, 11.164], [8.47, 0.462, 12.41], [3.87, 5.183, 13.28], [9.096, 2.716, 11.17], [4.642, 3.943, 18.094], [7.317, 7.002, 16.941], [1.554, 9.24, 16.255], [7.048, 5.795, 12.498], [9.518, 3.324, 15.303], [5.251, 9.43, 14.119], [1.621, 4.19, 13.198]]}, "notes_on_the_results": {"known_limit": "Where our DFT code holds a lanthanide's 4f shell in the core, it uses pslibrary's PAW files with an added f projector. That projector was set by agreement with VASP, so a repeat in VASP isn't wholly independent. "}, "run_times": ["melt and quench of 2 cells with the learned potential PET-MAD, 64 runs (165 atoms): 2,588 to 6,067 s each on 4 vCPUs (AMD EPYC, Intel Xeon).", "r²SCAN relaxation in our DFT code, 128 runs (165 atoms): 529 to 2,604 s each on 16 vCPUs (AMD EPYC, Intel Xeon).", "HSE06 single point in our DFT code, 4 runs (165 atoms): 817 to 1,322 s each on 16 vCPUs (AMD EPYC, Intel Xeon)."]}